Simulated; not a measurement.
{"formula": "ZnBe2F6", "space_group": "C2/c", "property": "refractive index and optical absorption", "method": {"name": "r²SCAN by independent particles, moved to HSE06's gap, without excitons, local fields, phonons or spin–orbit coupling", "program": "dft", "known_error": "In our tests on 54 crystals with direct gaps over 1.2 eV, it missed the refractive index measured below the gap by 3% on average, while Abbe numbers were about a quarter too high, and absorption near the edge was often only half the measured."}, "notes": ["The onsets rest on HSE06's gap, which is too narrow in such halides, and leave out excitons, which lower a real edge and so take back part of that error. In our tests on five, that gap lay from 1.5 eV under the measured edge of absorption to 0.3 above it.", "The remaining notes are on the crystal's structure and ground state.", "The gap of a halide in r²SCAN is typically 25 to 35% too narrow, by our tests."], "structure": {"cell": {"a": 9.472, "b": 8.679, "c": 5.133, "beta": 109.08}, "sites": [["Zn", "4e", 0, 0.1119, 0.25], ["Be", "8f", 0.1998, 0.4175, 0.2347], ["F", "8f", 0.1228, 0.0712, 0.6534], ["F", "8f", 0.1452, 0.4924, 0.4598], ["F", "8f", 0.1486, 0.2501, 0.1933]], "relaxed_in": "r²SCAN", "starting_structure": "a calculated one from the Alexandria database"}, "values": {"refractive_index_at_long_wavelengths": 1.38, "electronic_permittivity": 1.91, "refractive_index_at_589_nm": 1.38, "birefringence_at_long_wavelengths": 0.006, "birefringence_at_589_nm": 0.006, "abbe_number": 130, "onset_of_direct_absorption_at_1_per_μm_eV": 9.04, "onset_above_band_gap_eV": 0.51, "onset_of_direct_absorption_at_10_per_μm_eV": 9.98, "direct_absorption_at_589_nm_per_μm": 0, "efficiency_of_an_ideal_solar_cell_0.5_μm_thick_by_direct_absorption_percent": 0.0}, "ground_state": {"method": "r²SCAN", "program": "dft", "energy_above_hull_meV_per_atom": 18, "magnetic_order": "none"}, "notes_on_the_results": {"notes": ["Every transition is moved up by 1.83 eV, which makes the least direct gap 8.74 eV, as in HSE06. The band gap in HSE06 is 8.53 eV, and without phonons nothing is absorbed between the two.", "The transition across r²SCAN's least direct gap, at Γ, is forbidden or nearly so: its Kane energy 2|p|²/m is under 0.01 eV. The first transition at that point whose mean Kane energy is 1 eV or more lies 0.53 eV higher.", "Some polarisation reaches 1 per μm at 8.96 eV, and at 9.26 eV all of them do, a spread of 0.30 eV. The first polarisation lies at 17° from a and the last at 30° from c, 84° apart.", "Up to 16 eV, the mean ε₂, smoothed by 0.1 eV, has peaks of 0.69 at 11.1 eV and 1.4 at 15.3 eV."]}, "run_times": {"this_property": ["HSE06 single point with band energies (18 atoms, 30 k-points, bands at 6 k-points): 22 s on 16 vCPUs (Intel Xeon).", "r²SCAN single point with independent-particle optics (18 atoms, 90 k-points, 111 bands, k·p interpolation between the k-points): 85 s on 4 vCPUs (Intel Xeon).", "r²SCAN single point with independent-particle optics (18 atoms, 90 k-points, 1 k-point for the optics, 36 empty bands): 29 s on 4 vCPUs (Intel Xeon).", "Together these used 13 vCPU-minutes."]}}